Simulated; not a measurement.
{"formula": "Sc2Se", "space_group": "P-3m1", "property": "electric field gradients and quadrupole couplings", "method": {"name": "r²SCAN", "program": "dft", "known_error": "In our tests on 74 crystals, none a known magnet or with a U, 83 quadrupole couplings lay typically 10% from the measured ones, but small ones can be far off, and in four salts with nearly degenerate d orbitals Fe's Mössbauer splittings were mostly 1.6 to 3 times too large."}, "notes": ["The gradients are for atoms at rest. Vzz is the tensor's principal value of largest size. A coupling is the size of eQVzz/h, for the isotope's tabulated quadrupole moment Q (Stone, IAEA, INDC(NDS)-0833, 2021).", "The gradients are those of the magnetic state, whose order, uneven filling of the orbitals or slight distortion can give a site a gradient or an asymmetry that the structure's symmetry forbids. Where it makes a site's atoms differ, the largest is given. An NQR line leaves out the hyperfine field of that order, which would split it.", "The remaining notes are on the crystal's structure and ground state.", "r²SCAN can give a metal moments that are too large, or that the real one lacks, and can choose the wrong order."], "caution": "Some of these results are doubtful; see the notes after them.", "structure": {"cell": {"a": 3.615, "c": 6.012}, "sites": [["Sc", "2d", "1/3", "2/3", 0.2882], ["Se", "1a", 0, 0, 0]], "relaxed_in": "r²SCAN", "starting_structure": "a calculated one from the Alexandria database"}, "values": {"sites": {"Sc": {"Vzz_1e21_V_per_m2": -1.09, "asymmetry": 0.0, "Vzz_axis": "along c", "isotope": "45Sc", "quadrupole_coupling_size_MHz": 5.78, "highest_NQR_line_MHz": 1.24}, "Se": {"Vzz_1e21_V_per_m2": 3.64, "asymmetry": 0.0}}}, "ground_state": {"method": "r²SCAN", "program": "dft", "energy_above_hull_meV_per_atom": 60, "magnetic_order": "antiferromagnetic"}, "notes_on_the_results": {"notes": ["At Se, a coarser mesh of k-points may change the gradient by up to a quarter, or by 0.04 × 10²¹ V/m² where it is small.", "The remaining notes are on the crystal's structure and ground state.", "Another structure of this formula, one built by analogy with a form of Sc₂Te, in space group Pnma, lies 34 meV per atom below the crystal."]}, "run_times": {"this_property": ["r²SCAN single point with electric field gradients, 2 runs (6 atoms, spin-polarised): 21 s (1,800 k-points) and 31 s (3,549 k-points) on 16 vCPUs (AMD EPYC)."]}}